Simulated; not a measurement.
{"formula": "MnRu", "space_group": "Pm-3m", "property": "Mössbauer parameters", "of": {"nucleus": "99Ru"}, "method": {"name": "r²SCAN", "program": "dft", "known_error": "In our tests its isomer shifts missed 11 measured ones by 0.06 mm/s on average, of a range of 1.9."}, "notes": ["The parameters are for atoms at rest. Velocities are for the γ ray of 89.4 keV.", "The hyperfine field rests on the calculated magnetic order, leaves out its orbital and dipolar parts, which can be as large, and isn't given as a value. In our tests on two oxides, with parallel spins, it was 0.9 and 2.9 times the measured one.", "The isomer shift is against Ru metal, from the density at the nucleus by a straight line that is fitted to the measured shifts of 11 sites. Four of those are complex ions, which we calculated in salts of our own choice.", "The remaining notes are on the crystal's structure and ground state.", "r²SCAN can give a metal moments that are too large, or that the real one lacks, and can choose the wrong order.", "r²SCAN's large moments on Mn made several metals' volumes over 5% too large in our tests."], "values": {"sites": {"Ru": {"isomer_shift_mm_per_s": -0.1, "quadrupole_coupling_mm_per_s": 0, "contact_hyperfine_field_T": null}}}, "structure": {"cell": {"a": 2.994}, "sites": [["Mn", "1a", 0, 0, 0], ["Ru", "1b", 0.5, 0.5, 0.5]], "relaxed_in": "r²SCAN", "starting_structure": "a calculated one from the Open Quantum Materials Database"}, "ground_state": {"method": "r²SCAN", "program": "dft", "energy_above_hull_meV_per_atom": 0, "magnetic_order": "ferromagnetic"}, "notes_on_the_results": {"notes": ["At Ru the calculation gives a contact hyperfine field of −43.0 T, counted as positive along the crystal's net spin moment.", "By Löwdin's projections, Ru's d orbitals hold 7.47 electrons. These counts move charge from anions to cations, so they compare only between sites with like neighbours, and to about 0.03 electron."]}, "run_times": {"this_property": ["r²SCAN single point with electric field gradients, 2 runs (2 atoms, spin-polarised): 23 s (13,718 k-points) and 41 s (35,152 k-points) on 4 vCPUs (AMD EPYC).", "r²SCAN single point (2 atoms, 8,788 k-points, spin-polarised): 20 s on 4 vCPUs (AMD EPYC).", "Together these used 5.6 vCPU-minutes."]}}